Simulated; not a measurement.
{"formula": "ZnGaAlO4", "space_group": "Imma", "property": "point defect", "of": {"defect": "Al on Ga's site"}, "method": {"name": "HSE06 supercell at one k-point, with the atoms held where r²SCAN left them after a search in PBEsol, and corrected for its size", "program": "VASP 6.6.1, with our DFT code for the band gap and the permittivities, and pydefect 0.10.1 for the correction"}, "notes": ["Charges from +2 to −2 were calculated, in a supercell of 84 atoms whose images lie 10.0 Å apart. There, at one mean-value k-point, away from Γ, VASP relaxed 15 defect structures with PBEsol, and then, with r²SCAN, the best at each charge that the defect held. A relaxation stops, often at its first step in the second functional, once it is predicted to gain under 4 meV more in the first or 8 meV in the second, and that gain is counted. One that runs out of steps may have up to 50 meV left. The size correction (after Kumagai and Oba) uses a static permittivity of 9.4 to 9.7 by axis.", "An electron that might trap itself beside it wasn't sought. Only the nearest neighbours are listed, so longer bonds may be left out.", "The remaining notes are on the crystal's structure and ground state.", "The gap in r²SCAN is typically 20 to 30% too narrow, by our tests."], "caution": "Some of these results are doubtful; see the notes after them.", "structure": {"cell": {"a": 5.76, "b": 5.835, "c": 8.22}, "sites": [["Zn", "4e", 0, 0.25, 0.6266], ["Ga", "4a", 0, 0, 0], ["Al", "4c", 0.25, 0.25, 0.25], ["O", "8h", 0, 0.0309, 0.2414], ["O", "8i", 0.2298, 0.25, 0.0176]], "relaxed_in": "r²SCAN", "starting_structure": "a calculated one from the Alexandria database"}, "values": {"host_band_gap_eV": 5.1, "stable_charges": [0], "further_charges_may_be_stable": true, "transition_levels": []}, "ground_state": {"method": "r²SCAN", "program": "our DFT code", "energy_above_hull_meV_per_atom": 8, "magnetic_order": "none"}, "notes_on_the_results": {"notes": ["VASP then ran HSE06 on two of the defect's structures and on the perfect cell, with the atoms held. Those are the states that were stable in r²SCAN or might become so, and the hybrid hasn't tested any other charge. The valence-band top is the perfect cell's highest level, moved by r²SCAN's step from its k-point to the true top, and the gap of 5.1 eV is HSE06's by our DFT code.", "The study in r²SCAN has these doubts. A hole traps itself beside it by 0.29 eV, and in the perfect crystal by 0.31 eV, so the defect hardly binds it, and the energy and levels at a charge of +1 aren't counted. The hybrid ran only on its structures, so a level beside a charge of +1 isn't settled here either.", "The defect is neutral at every Fermi level, with no level found in the gap. No positive state was found to be stable in the gap (though the crossing (+1/0) lies only 0.12 eV inside the valence band). No negative state was found to be stable in the gap.", "Counting from the valence-band top, the study from r²SCAN's energies, in the same gap, has (+1/0) at 0.29 eV. That study's energy at a charge of +1 isn't plain r²SCAN's, whose self-interaction tends to spread a carrier. The trapped hole's energy is taken from its orbital, as calculated in the same structure without that carrier. Not all of that study's levels are settled.", "At a charge of 0, it has 6 O at 1.91 Å, where Ga had 6 O at 1.98 Å.", "HSE06 often makes so wide a gap too narrow, by a few tenths of an eV or, in the widest, by over 2 eV, so levels may lie further from one edge or both than is given, and one just inside the true gap may be missed."], "on_the_method": {"known_error": "This sort of defect wasn't checked systematically, but donors' levels deeper than 0.1 eV were 0.3 eV from measured ones on average, and anion vacancies' 0.5 eV."}}, "run_times": {"this_property": ["Our DFT code, r²SCAN single point (14 atoms, 4×4×4 k-mesh): 5 s on 4 vCPUs (Intel Xeon 6975P-C).", "Our DFT code, HSE06 single point with band energies (14 atoms, 48 k-points, bands at 2 k-points): 25 s on 16 vCPUs (Intel Xeon).", "Our DFT code, r²SCAN single point with band energies (14 atoms, 5×5×5 k-mesh, bands at 4 k-points): 9 s on 4 vCPUs (Intel Xeon 6975P-C).", "Our DFT code, r²SCAN DFPT Γ-point phonons, permittivity and Born charges with their ground state (14 atoms, 4×4×4 k-mesh, further k-points of its own for the field's response): 63 s on 4 vCPUs (Intel Xeon 6975P-C).", "pydefect, finite-size charge corrections, 17 runs: 2 to 4 s each on 4 vCPUs (AMD EPYC), summing to 42 s.", "Its runs, timed or not, include those on the perfect crystal, and the semilocal search for the defect's structures."]}}